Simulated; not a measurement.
{"formula": "BaO", "space_group": "P6_3/mmc", "property": "doping limits", "method": {"name": "r²SCAN supercells of the charged native defects, at one k-point, corrected for their size, and set against HSE06's band edges", "program": "VASP 6.6.1, with our DFT code for the band edges and the permittivity, and pydefect 0.10.1 for the correction", "known_error": "Where two crystals' limits differed by 0.75 eV or more, the one with the lower value had reached the higher measured carrier density in 26 of 26 p-type pairs, mostly against three oxides, and 36 of 47 n-type ones, and in wide gaps the limits can be too hopeful by 0.7 eV or more."}, "notes": ["The limits are from vacancies of Ba and O; interstitial Ba and O; the antisites O on Ba and Ba on O. Net charges are in brackets, with any spin. With its electrons paired, each is taken at its usual charges, or, if it has none, at growing charges of both signs, up to one that is too great for it, and beyond 4 only as far as its ions' full charges lead. Unpaired electrons are tried where one of those states has a level for them. A listed state needn't be the defect's stable one anywhere in the gap, and at a high charge may include carriers that the host traps beside it. The supercell has 48 atoms, and its images lie 10.1 Å apart. There, at one mean-value k-point, away from Γ, VASP relaxed 31 defect structures with PBEsol, and then, with r²SCAN, each defect's best at each charge that it held. A relaxation stops, often at its first step in the second functional, once it is predicted to gain under 4 meV more in the first or 8 meV in the second, and that gain is counted. One that runs out of steps may have up to 50 meV left. The size correction (after Kumagai and Oba) uses a static permittivity of 16 to 38 by axis.", "A limit is the Fermi level at which the first of these native defects costs nothing, and says nothing of whether a dopant dissolves or is shallow.", "The remaining notes are on the crystal's structure and ground state.", "A real form can lie above another if it is made at high pressure or temperature. DFT can also misrank two forms, as r²SCAN puts rutile above anatase, and hcp Co above bcc.", "The gap in r²SCAN is typically 20 to 30% too narrow, by our tests."], "caution": "Some of these results are doubtful; see the notes after them.", "structure": {"cell": {"a": 3.787, "c": 6.616}, "sites": [["Ba", "2c", "1/3", "2/3", 0.25], ["O", "2a", 0, 0, 0]], "relaxed_in": "r²SCAN", "starting_structure": "a calculated one from the Materials Project"}, "values": {"host_band_gap_eV": 3.81, "p_type_limit_above_valence_band_eV": 0.21, "n_type_limit_below_conduction_band_eV": -0.38, "growth_for_these_limits": "the best for each doping"}, "ground_state": {"method": "r²SCAN", "program": "our DFT code", "energy_above_hull_meV_per_atom": 15, "magnetic_order": "none"}, "notes_on_the_results": {"notes": ["Aligned by the mean electrostatic potential, HSE06's valence-band top lies 0.70 eV below r²SCAN's, and its conduction-band bottom 0.34 eV above r²SCAN's, whose gap is 2.77 eV with the supercell's settings. The chemical potentials are bounded by the crystal's competing phases, calculated in our DFT code with r²SCAN at 0 K, and by O₂ at 1000 K and 1 bar, with free energies from CODATA and the NIST-JANAF tables. Any lower form of its own formula is ignored.", "p-type limit: 0.21 eV, counted from the valence-band top into the gap. With the Fermi level there, the O vacancy (2+) costs nothing. This is in the growth that favours p-type doping most, with chemical potentials, counted from the elements at 0 K, of −4.39 eV for Ba and −1.10 eV for O, in equilibrium with O₂ gas at 1000 K and 1 bar.", "In that growth, with the Fermi level at the valence-band top, the formation energies, in the order in which the donors would pin it, are −0.41 eV for the O vacancy (2+), 3.00 eV for Ba on O (4+), 1.74 eV for the O vacancy (+, spin 1/2), 5.84 eV for Ba on O (3+, spin 1/2), 4.02 eV for interstitial Ba (2+), 8.80 eV for Ba on O (2+, spin 1) and 11.66 eV for Ba on O (+, spin 1/2). Around the O vacancy (2+), its 6 nearest Ba (at first 2.74 Å away) move about 0.15 Å outwards, and its 2 nearest O (at first 3.31 Å away) move about 0.3 Å inwards.", "n-type limit: −0.38 eV, counted from the conduction-band bottom into the gap, and so inside the band. Only with the Fermi level there would the Ba vacancy (2−) cost nothing. In a gap this wide, the error in that edge leaves it open whether n-type doping is hindered. This is in the growth that favours n-type doping most, with chemical potentials, counted from the elements at 0 K, of −0.09 eV for Ba and −5.40 eV for O, in equilibrium with solid Ba₂O from our own calculations. The limit depends on how stable solid Ba₂O really is, for which only a predicted structure was used.", "In that growth, with the Fermi level at the conduction-band bottom, the formation energies, in the order in which the acceptors would pin it, are 0.77 eV for the Ba vacancy (2−), 3.06 eV for O on Ba (4−), 2.02 eV for interstitial O (2−), 5.23 eV for O on Ba (3−, spin 1/2), 5.97 eV for O on Ba (2−), 6.66 eV for Ba on O (2−), 4.23 eV for interstitial O (−, spin 1/2) and 9.53 eV for O on Ba (−, spin 1/2). Around the Ba vacancy (2−), its 6 nearest O (at first 2.74 Å away) move about 0.2 Å outwards.", "HSE06 often falls short in a gap this wide. DD-RSH-CAM, a hybrid whose exact exchange follows the crystal's screening in r²SCAN, puts the band edges 4.9 eV apart, by our DFT code and without spin–orbit coupling. In oxides that is often 0.5 eV or more too wide. With its edges in place of HSE06's, the same defects would give a p-type limit of 0.97 eV and an n-type limit of −0.01 eV. In our tests on four oxides and nitrides, published n-type limits lay within about 0.2 eV of DD-RSH-CAM's, and three p-type ones between the two hybrids'.", "The O vacancy (3+), O on Ba (2+) and O on Ba (+) are left out, since each doesn't hold that charge here, and takes electrons from the valence band or from distant atoms. Ba on O (4−), Ba on O (−) and Ba on O (3−) are left out, since each doesn't hold that charge here, and gives electrons to the conduction band or to distant atoms. Whether a defect holds a charge was tested only in PBEsol or r²SCAN, so a state that is left out might be held with the Fermi level between r²SCAN's band edge and HSE06's. Both limits lie beyond r²SCAN's own band edges, so such a state could pin the Fermi level sooner. A hole or an electron in a wide orbital that is made of a band's own states is taken to move with that band's edge from r²SCAN to HSE06. The formation energies above include that change, which is 0.70 eV for O on Ba (−, spin 1/2) and 0.67 eV for Ba on O (2−).", "The remaining notes are on the crystal's structure and ground state.", "The crystal lies 15 meV per atom above another structure of this formula, a measured one (COD 9008599) in space group Fm-3m."]}, "run_times": {"this_property": ["Our DFT code, r²SCAN single point (4 atoms, 144 k-points): 4 s on 4 vCPUs (Intel Xeon).", "Our DFT code, HSE06 single point with band energies (4 atoms, 144 k-points, bands at 1 k-point): 7 s on 16 vCPUs (AMD EPYC).", "Our DFT code, r²SCAN single point with band energies (4 atoms, 320 k-points, bands at 4 k-points): 7 s on 4 vCPUs (Intel Xeon Platinum 8259CL).", "Our DFT code, r²SCAN DFPT Γ-point phonons, permittivity and Born charges with their ground state (4 atoms, 196 k-points, 196-point k-mesh for the density and further k-points of its own for the field's response): 15 s on 4 vCPUs (Intel Xeon 6975P-C).", "pydefect, finite-size charge corrections, 47 runs: 2 to 3 s each on 4 vCPUs, summing to 99 s.", "Our DFT code, r²SCAN DFPT permittivity and Born charges with their ground state (4 atoms, 196 k-points, 196-point k-mesh for the density and further k-points of its own for the field's response): 11 s on 4 vCPUs (AMD EPYC).", "Our DFT code, RPA@r²SCAN dielectric matrix at one q-point with its ground state (4 atoms, 2×2×2 k-mesh, 738 empty bands, 150 eV screening cutoff): 7 s on 4 vCPUs (AMD EPYC).", "Our DFT code, DD-RSH-CAM single point (4 atoms, 144 k-points): 13 s on 16 vCPUs (AMD EPYC).", "Our DFT code, DD-RSH-CAM's screened stand-in single point with band energies (4 atoms, 144 k-points, bands at 1 k-point): 15 s on 16 vCPUs (AMD EPYC).", "Its runs, timed or not, include those on the perfect crystal, and any on an element, but not those behind its hull of competing phases."]}}